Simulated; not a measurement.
{"formula": "Cs2NaSbS4", "space_group": "Fddd", "property": "Bader charges", "method": {"name": "r²SCAN+rVV10, with Bader's analysis of the density", "program": "our DFT code", "known_error": "In our tests on over 100 crystals, our DFT code's and VASP's mean charges of an element differed by 0.01 e in the median, and by about 0.3 e at most, in perchlorates, where our DFT code's match a calculation with all the electrons."}, "notes": ["A Bader charge is not an oxidation state: in a salt it's usually smaller, and in an alloy it also counts how the atoms share the space.", "Our own script averages the atoms' charges, and gives any maximum of the density on a bond between two like atoms of a non-metal or metalloid to those atoms.", "The values leave out spin–orbit coupling.", "The remaining notes are on the crystal's structure and ground state.", "The gap in r²SCAN+rVV10 is typically 20 to 30% too narrow, by our tests."], "structure": {"origin_choice": 2, "cell": {"a": 6.418, "b": 13.749, "c": 24.797}, "sites": [["Cs", "16g", 0.125, 0.125, 0.3026], ["Na", "8a", 0.125, 0.125, 0.125], ["Sb", "8b", 0.125, 0.125, 0.625], ["S", "32h", 0.0848, 0.2734, 0.8219]], "relaxed_in": "r²SCAN+rVV10", "starting_structure": "a calculated one from the Alexandria database"}, "values": {"mean_charges_e": {"Cs": 0.84, "Na": 0.83, "Sb": 1.59, "S": -1.02}, "mean_basin_volumes_Å3": {"Cs": 42.4, "Na": 9.4, "Sb": 18.9, "S": 39.6}}, "ground_state": {"method": "r²SCAN+rVV10", "program": "our DFT code", "energy_above_hull_meV_per_atom": 80, "magnetic_order": "none"}, "run_times": {"this_property": ["Our DFT code, r²SCAN+rVV10 single point with Bader charges (16 atoms, 80 k-points): 9 s on 16 vCPUs (AMD EPYC)."]}}